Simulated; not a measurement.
{"material": "rock-salt MgO with 2 Ti for Mg and 4 Li for Mg in 16 formula units, in the lowest arrangement found, stress-free", "wanted": "its permittivity, soft modes and gap, as a capacitor's dielectric", "series": ["rock-salt MgO with 2 Ti for Mg in 16 formula units, made neutral, in the lowest arrangement found, stress-free: what makes it neutral changes", "rock-salt MgO with 2 M for Mg and 4 Li for Mg in 16 formula units, in the lowest arrangement found, stress-free: M changes", "rock-salt MgO with n times 1 Ti for Mg and 2 Li for Mg, in the lowest arrangement found, stress-free: the share changes"], "method": "Plane-wave PAW DFT in VASP 6.6.1 (a patched build, r10), at 0 K and without spin, in a neutral periodic cell, Mg₁₀Ti₂Li₄O₁₆. It has a cutoff of 600 eV, mostly the GW potentials, a correction for Pulay stress, and 16 k-points, moved a quarter of a step off Γ. The learned potential PET-MAD relaxed all 218 distinct arrangements of the added and missing atoms. It then searched for distortions from 222 shaken starts, and PBEsol relaxed its lowest 6 minima and went on from the lowest. The arrangements had two searches, of which the second and longer favoured symmetric ones, and replaced the first only if PBEsol put it 3 meV per formula unit lower. As the cell repeats, its added Ti and Li atoms form endless sheets of sites under 4 Å apart. Each functional relaxed the atoms and the lattice itself, and went on downhill wherever a vibration at Γ was unstable, alone or with a strain, whose stiffness was taken from the learned potential. So only distortions with this cell's period were tried. Force constants are by central differences: along all 93 directions in PBEsol, and along the soft and polar ones (7 in r²SCAN+rVV10 and 7 in the LDA) in the others, with PBEsol's between the rest. Optical permittivities and Born charges are by perturbation theory, which VASP doesn't have for meta-GGAs. So each permittivity that is labelled r²SCAN+rVV10 has that functional's structure and forces, but PBEsol's optical part and Born charges on that structure. For fields of 1 MV/cm, the atoms are relaxed at fixed strain under the field's forces on their zero-field Born charges, with the symmetry that the field leaves. Gaps are on a finer mesh through Γ. A hybrid's is for the r²SCAN+rVV10 structure, as PBEsol's gap there plus the hybrid's change from it on a coarse mesh. The dielectric-dependent hybrid is PBE0 with its share of exact exchange set to 1 over PBEsol's mean optical permittivity there.", "definitions": "Permittivities are relative and at fixed strain, for one domain with classical ions at 0 K, and have no part from moving walls, hopping defects or carriers. a, b and c are the conventional axes of the ideal rock-salt structure, as this cell deforms them. Where it shears them, values along a, b and c are along the three perpendicular directions that lie nearest to them. A mean is a third of the trace. A numerical range is for every force constant being 0.1 eV/Å² stiffer or softer, and a permittivity is given as over a value where a direction that carries a dipole is too flat to resolve. The permittivity between two fields is the change in electric displacement over the change in field, each applied to the relaxed cell. An axis's soft mode is the lowest transverse vibration that gives at least a tenth of the ions' permittivity along it, or else the one that gives most. Where several give about a tenth, a slight change in the forces can change which that is. A negative frequency is an imaginary one. A polar distortion is one that allows a polarisation which the ions on their ideal sites wouldn't, and may be only a dopant's off-centring. Shifts are from the nearest ideal sites, less the anions' mean shift. Their polarisation has no part from the electrons, and includes that of the atoms that move around a dopant or vacancy, which isn't ferroelectricity. Space groups hold within 0.012 Å, and coordinations are Hoppe's effective ones. A cell's framework is the bonds of the cations on Mg's sites, up to 1.3 times each one's mean length. The cell counts as its phase while it keeps most of the ideal framework's bonds, gains few others, and keeps roughly its shape, so it may be tilted, distorted, or rebuilt around a dopant.", "known_errors": ["Against measurements, where the first method is judged by marks that were set beforehand. In these checks alone, a cell with any polar distortion counts as having a 1/ε of 0, since none of the measured crystals is ferroelectric.", "1/ε of rock-salt oxides at room temperature, in r²SCAN+rVV10, PBEsol and the LDA: 4 values are off by a mean 20%, 32% and 29%, or with signs −18%, −32% and −27% (mark 20%). That passes.", "1/ε between undoped oxides or their axes, in r²SCAN+rVV10, PBEsol and the LDA: 20 changes are off by 23%, 24% and 26% of their mean size (mark 50%); the sign is right in 20, 20 and 20 of 20 (mark 80%). That passes. Scored again afterwards, with each polar cell's own permittivity: 20 changes are off by 24%, 26% and 26% of their mean size; the sign is right in 20, 19 and 20 of 20.", "1/ε with doping or alloying, in rutile, perovskites and MgO, where Al in rutile has only a sign, in r²SCAN+rVV10, PBEsol and the LDA: 7 changes are off by 132%, 122% and 136% of their mean size (mark 50%); the sign is right in 8, 5 and 7 of 10 (mark 80%). That misses. Scored again afterwards, with each polar cell's own permittivity: 7 changes are off by 62%, 72% and 63% of their mean size; the sign is right in 8, 6 and 7 of 10.", "The permittivity in a field has no check against measurements for such oxides.", "Undoped oxides' soft modes at room temperature, in r²SCAN+rVV10, PBEsol and the LDA: 11 values are off by a mean 17%, 27% and 15%, or with signs −14%, −27% and −9% (mark 15%). That misses.", "Undoped oxides' lattice constants at room temperature, in r²SCAN+rVV10, PBEsol and the LDA: 12 values are off by a mean 0.2%, 0.3% and 1.2%, or with signs −0.2%, −0.3% and −1.2% (mark 0.5%). That passes.", "Undoped oxides' optical permittivity, which for the first method is PBEsol's on its structure, in r²SCAN+rVV10, PBEsol and the LDA: 7 values are off by a mean 15%, 16% and 15%, or with signs 15%, 16% and 15% (mark 10%). That misses.", "Undoped oxides' gaps, mostly optical ones, in HSE06, the dielectric-dependent hybrid, r²SCAN+rVV10, PBEsol and the LDA: 18 values are off by a mean 8%, 6%, 29%, 42% and 40%, or with signs −2.6%, 3.0%, −29%, −42% and −40% (mark 10%); 11 changes are off by 38%, 20%, 38%, 48% and 43% of their mean size (mark 50%); the sign is right in 10, 11, 10, 9 and 10 of 11 (mark 80%). That passes.", "Measured films of about Mg₁₃Be₃O₁₆ have a permittivity of 18 (Lee and others), nearly twice MgO's, which this method misses: r²SCAN+rVV10 gives about 9.6, against MgO's 9.5.", "A finer k-mesh moved a soft mode's force constant by up to 0.1 eV/Å² in rutile, anatase and SrTiO₃, which is about 3% of a permittivity of 100, and 30% of one of 1,000. Equivalent axes can differ by as much. Four cases were repeated whole on finer meshes, which moved their gaps by under 1%.", "In the first 63 repeats in Quantum ESPRESSO, with other potentials, PBEsol's 1/ε differed by a median 3%. Soft crystals differed more: KTaO₃'s permittivity was about 330 here and 2,500 there, and BaO's 109 and 75.", "A doped cell is one arrangement, and not an average over them. So the arrangement, and the cell's shape, can decide the sign of a change, and of a trend with the share.", "The learned potential slightly favours polar forms. Of the first 135 cells that were searched again from another seed, two ended lower, by 1 and 4 meV per formula unit. "], "static_permittivity_along_a_b_c": {"r²SCAN+rVV10": [15.0, 14.1, 14.1], "PBEsol": [16.5, 15.3, 15.3], "LDA": [15.3, 14.1, 14.1]}, "mean_static_permittivity": {"r²SCAN+rVV10": 14.4, "PBEsol": 15.7, "LDA": 14.5}, "principal_static_permittivities": {"r²SCAN+rVV10": [13.6, 13.7, 16.1], "PBEsol": [14.7, 14.8, 17.6], "LDA": [13.6, 13.7, 16.2]}, "optical_permittivity_along_a_b_c": {"PBEsol on the r²SCAN+rVV10 structure": [3.73, 3.7, 3.7], "PBEsol": [3.73, 3.7, 3.7], "LDA": [3.7, 3.66, 3.66]}, "along a (the most polarisable axis in PBEsol)": {"static_permittivity's_numerical_range": {"r²SCAN+rVV10": [14.7, 15.4], "PBEsol": [16.0, 16.9], "LDA": [15.0, 15.7]}, "permittivity_between_fields_of_±1_MV_per_cm": {"r²SCAN+rVV10": 15.1, "PBEsol": 16.5, "LDA": 15.3}, "polarisation_gained_in_each_field_uC_per_cm2": {"r²SCAN+rVV10": [1.24, 1.24], "PBEsol": [1.38, 1.38], "LDA": [1.27, 1.27]}, "energy_stored_in_each_field_J_per_cm3": {"r²SCAN+rVV10": [0.62, 0.62], "PBEsol": [0.69, 0.69], "LDA": [0.64, 0.64]}}, "soft_mode_along_a_b_c_per_cm": {"r²SCAN+rVV10": [203, 259, 259], "PBEsol": [189, 245, 245], "LDA": [199, 259, 259]}, "its_share_of_the_ions'_permittivity": {"r²SCAN+rVV10": [0.16, 0.12, 0.12], "PBEsol": [0.21, 0.14, 0.14], "LDA": [0.2, 0.1, 0.1]}, "the_cell's_lowest_and_highest_optical_vibration_per_cm": {"PBEsol": [181, 692]}, "gap_eV": {"r²SCAN+rVV10": 3.62, "PBEsol": 3.26, "LDA": 3.25, "HSE06": 4.94, "dielectric-dependent hybrid": 5.91}, "dielectric-dependent_hybrid's_share_of_exact_exchange": 0.27, "space_group": {"r²SCAN+rVV10": "C2/m", "PBEsol": "C2/m", "LDA": "C2/m"}, "a_b_c_A": {"r²SCAN+rVV10": [4.176, 4.162, 4.162], "PBEsol": [4.196, 4.179, 4.179], "LDA": [4.146, 4.13, 4.13]}, "angles_deg": {"r²SCAN+rVV10": [90.1, 90.1, 90.1], "PBEsol": [90.1, 90.1, 90.1], "LDA": [90.1, 90.1, 90.1]}, "volume_per_formula_unit_A3": {"r²SCAN+rVV10": 18.08, "PBEsol": 18.32, "LDA": 17.68}, "mean_polar_shift_of_Mg_along_a_b_c_A": {"r²SCAN+rVV10": [0.0, 0.0, 0.0], "PBEsol": [0.0, 0.0, 0.0], "LDA": [0.0, 0.0, 0.0]}, "what_explains_them_in_r²SCAN+rVV10": {"by_element": {"Ti": {"mean_bond_A": 1.953, "shortest_bond_A": 1.865, "coordination": 5.4, "largest_shift_A": 0.16, "mean_PBEsol_born_charge_along_a_b_c_e": [4.5, 4.37, 4.37]}, "Mg": {"mean_bond_A": 2.08, "shortest_bond_A": 2.01, "coordination": 5.9, "largest_shift_A": 0.07, "mean_PBEsol_born_charge_along_a_b_c_e": [1.97, 2.04, 2.04]}, "Li": {"mean_bond_A": 2.122, "shortest_bond_A": 2.02, "coordination": 5.7, "largest_shift_A": 0.13, "mean_PBEsol_born_charge_along_a_b_c_e": [1.21, 1.06, 1.06]}, "O": {"largest_shift_A": 0.16, "mean_PBEsol_born_charge_along_a_b_c_e": [-2.1, -2.09, -2.09]}}, "framework's_bonds": {"ideal": 96, "lost": 0, "new": 0}, "valence_edge": {"over_the_mean_potential_at_the_oxygen_cores_eV": 121.62, "elements'_shares": {"O": 0.96}}, "conduction_edge": {"over_the_mean_potential_at_the_oxygen_cores_eV": 125.24, "elements'_shares": {"Ti": 0.83, "O": 0.16}}}, "changes": {"from": "rock-salt MgO, stress-free", "1000 over the mean static permittivity": {"r²SCAN+rVV10": -36.5, "PBEsol": -35.5, "LDA": -37.3, "methods_agree_on_the_sign": "yes"}, "the permittivity between fields of ±1 MV/cm along the most polarisable axis": {"r²SCAN+rVV10": 5.63, "PBEsol": 6.4, "LDA": 5.9, "methods_agree_on_the_sign": "yes"}, "the gap, in eV": {"r²SCAN+rVV10": -2.13, "PBEsol": -1.39, "LDA": -1.79, "HSE06": -1.72, "dielectric-dependent hybrid": -2.2, "methods_agree_on_the_sign": "yes"}}, "r²SCAN+rVV10_structure": {"cell_A": [[4.169, 4.156, 4.156], [4.176, 4.16, -4.168], [-4.176, 4.168, -4.16]], "fractional_positions": {"Ti": "0.2738 0.9788 0.7712; 0.7262 0.2712 0.4788", "Mg": "0.9982 0.2564 0.2418; 0.0018 0.9936 0.0082; 0.2499 0.2570 0.0047; 0.0018 0.7418 0.7564; 0.9982 0.5082 0.4936; 0.5000 0.2529 0.7529; 0.2499 0.7453 0.4930; 0.5000 0.9971 0.4971; 0.7501 0.9930 0.2453; 0.7501 0.5047 0.7570", "Li": "0.2290 0.5163 0.2337; 0.5000 0.7533 0.2533; 0.5000 0.4967 0.9967; 0.7710 0.7337 0.0163", "O": "0.0000 0.0074 0.5074; 0.0000 0.2426 0.7426; 0.0000 0.4972 0.9972; 0.4839 0.0082 0.9865; 0.2471 0.0048 0.2505; 0.5161 0.4865 0.5082; 0.0000 0.7528 0.2528; 0.2471 0.4995 0.7452; 0.2512 0.2316 0.5184; 0.5161 0.2418 0.2635; 0.7488 0.0184 0.7316; 0.4839 0.7635 0.7418; 0.2419 0.7726 0.9774; 0.7581 0.4774 0.2726; 0.7529 0.2452 0.9995; 0.7529 0.7505 0.5048"}}, "run_times": ["a search with the learned potential PET-MAD (32 atoms): 161 s on 16 vCPUs (Intel Xeon).", "a search with the learned potential PET-MAD (32 atoms): 169 s on 32 vCPUs (AMD EPYC).", "PBEsol relaxation in VASP, 7 runs (32 atoms): 72 to 108 s each on 32 vCPUs (AMD EPYC, Intel Xeon).", "PBEsol forces on displaced atoms in VASP, 4 runs (32 atoms): 446 to 778 s each on 32 vCPUs (AMD EPYC, Intel Xeon).", "r²SCAN+rVV10 relaxation in VASP (32 atoms): 590 s on 32 vCPUs (Intel Xeon).", "PBEsol permittivity and Born charges by perturbation theory in VASP, 2 runs (32 atoms): 463 to 746 s each on 32 vCPUs (Intel Xeon).", "r²SCAN+rVV10 forces on displaced atoms in VASP, 4 runs (32 atoms): 281 to 582 s each on 32 vCPUs (Intel Xeon).", "r²SCAN+rVV10 relaxation under constant forces in VASP (32 atoms): 511 s on 32 vCPUs (Intel Xeon).", "r²SCAN+rVV10 levels on a fine mesh in VASP (32 atoms): 167 s on 32 vCPUs (Intel Xeon).", "PBEsol relaxation under constant forces in VASP (32 atoms): 155 s on 32 vCPUs (AMD EPYC).", "PBEsol levels on a fine mesh in VASP, 2 runs (32 atoms): 142 to 166 s each on 32 vCPUs (AMD EPYC, Intel Xeon).", "LDA relaxation in VASP (32 atoms): 144 s on 32 vCPUs (Intel Xeon).", "LDA forces on displaced atoms in VASP (32 atoms): 525 s on 32 vCPUs (Intel Xeon).", "LDA permittivity and Born charges by perturbation theory in VASP (32 atoms): 690 s on 32 vCPUs (AMD EPYC).", "LDA relaxation under constant forces in VASP (32 atoms): 410 s on 32 vCPUs (AMD EPYC).", "LDA levels on a fine mesh in VASP (32 atoms): 101 s on 32 vCPUs (Intel Xeon).", "HSE06 single point in VASP (32 atoms): 1,023 s on 32 vCPUs (AMD EPYC).", "dielectric-dependent hybrid single point in VASP (32 atoms): 543 s on 32 vCPUs (AMD EPYC)."]}